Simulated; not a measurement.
{"formula": "NaLiTlCl3", "space_group": "P2_1/m", "property": "Bader charges", "method": {"name": "r²SCAN+rVV10, with Bader's analysis of the density", "program": "our DFT code", "known_error": "In our tests on over 100 crystals, our DFT code's and VASP's mean charges of an element differed by 0.01 e in the median, and by about 0.3 e at most, in perchlorates, where our DFT code's match a calculation with all the electrons."}, "notes": ["Sites are numbered by element in the order of the structure's list, and are given only where an element's atoms differ by 0.05 e or more.", "A Bader charge is not an oxidation state: in a salt it's usually smaller, and in an alloy it also counts how the atoms share the space.", "Our own script averages the atoms' charges, and gives any maximum of the density on a bond between two like atoms of a non-metal or metalloid to those atoms.", "The values leave out spin–orbit coupling.", "The remaining notes are on the crystal's structure and ground state.", "Without spin–orbit coupling, the gap in r²SCAN+rVV10 of a halide of Tl or Pb is typically about 10% too narrow.", "With spin–orbit coupling a gap in r²SCAN+rVV10 is usually too narrow, so it needn't be nearer the real one than the gap without."], "structure": {"cell": {"a": 8.405, "b": 4.113, "c": 9.074, "beta": 105.65}, "sites": [["Na", "2e", 0.163, 0.25, 0.1369], ["Li", "2e", 0.5948, 0.25, 0.6116], ["Tl", "2e", 0.7087, 0.25, 0.2285], ["Cl", "2e", 0.0425, 0.25, 0.8273], ["Cl", "2e", 0.3143, 0.25, 0.4614], ["Cl", "2e", 0.6104, 0.25, 0.8693]], "relaxed_in": "r²SCAN+rVV10", "starting_structure": "a calculated one from the Alexandria database"}, "values": {"mean_charges_e": {"Na": 0.88, "Li": 0.89, "Tl": 0.75, "Cl": -0.84}, "charges_of_unlike_sites_e": {"Cl1": -0.8, "Cl2": -0.89, "Cl3": -0.83}, "mean_basin_volumes_Å3": {"Na": 9.0, "Li": 3.5, "Tl": 31.3, "Cl": 33.9}}, "ground_state": {"method": "r²SCAN+rVV10", "program": "our DFT code", "energy_above_hull_meV_per_atom": 46, "magnetic_order": "none"}, "notes_on_the_results": {"notes": ["The basins leave out 4% of the cell, where the density is under 0.001 electrons per bohr³."]}, "run_times": {"this_property": ["Our DFT code, r²SCAN+rVV10 single point with Bader charges (12 atoms, 144 k-points): 14 s on 16 vCPUs (Intel Xeon)."]}}